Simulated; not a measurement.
{"formula": "CuHfF6", "space_group": "Fm-3m", "property": "lattice thermal conductivity", "of": {"temperature_K": 300}, "method": {"name": "harmonic phonons by finite displacements in r²SCAN", "program": "Our DFT code for the forces and phonopy 4.13 for the interpolation, with our own scripts for the force constants and sums", "known_error": "In our tests of r²SCAN, 11 of 136 crystals with a measured structure had an imaginary mode, and in 7 crystals whose lowest mode was at 20i to 73i cm⁻¹, VASP's lay within 9 cm⁻¹ of it."}, "notes": ["Its magnetic state has less symmetry than its space group, as has any distortion that comes with it, which can split modes, and where it makes two kinds of one named point, the softer is listed.", "The values leave out spin–orbit coupling.", "The remaining notes are on the crystal's structure and ground state.", "r²SCAN can choose the wrong magnetic order, or give one to a crystal that really has none."], "caution": "Some of these results are doubtful; see the notes after them.", "structure": {"cell": {"a": 8.013}, "sites": [["Cu", "4a", 0, 0, 0], ["Hf", "4b", 0.5, 0.5, 0.5], ["F", "24e", 0.2504, 0, 0]], "relaxed_in": "r²SCAN", "starting_structure": "a calculated one from the Open Quantum Materials Database"}, "values": {"conductivity_W_per_m_K": null}, "ground_state": {"method": "r²SCAN", "program": "our DFT code", "energy_above_hull_meV_per_atom": 49, "magnetic_order": "ferromagnetic", "kind_of_order_is_decided_in_this_method": false}, "notes_on_the_results": {"notes": ["No conductivity was calculated, since the Boltzmann equation needs every phonon to be real.", "There are imaginary modes at 4 of the 4 wavevectors that were calculated. The lowest calculated mode is 52i cm⁻¹ at L. It has 58% of its kinetic energy on F and 42% on Hf, and moves the atoms mostly across the wavevector. F moves furthest. So the crystal would distort at 0 K, unless zero-point motion prevents it. Heat can make such a structure stable, which harmonic phonons can't show.", "The remaining notes are on the crystal's structure and ground state.", "Another structure of this formula, one built by analogy in space group R-3, lies 7 meV per atom below the crystal.", "The magnetic order is undecided, since the lowest states are too close to rank with confidence.", "A distortion to a lower symmetry strains the crystal by up to 2.5% and shifts atoms by up to 0.07 Å, which is averaged out in the structure that is given.", "Without a U, the gap in r²SCAN of a compound with moments on an open d shell can be several times too narrow."]}, "run_times": {"this_property": ["Our DFT code, r²SCAN single point (8 atoms, 8×8×8 k-mesh, spin-polarised): 15 s on 4 vCPUs (AMD EPYC).", "Our DFT code, r²SCAN single point, 24 runs (spin-polarised): from 19 s (8 atoms, 8×8×8 k-mesh) to 66 s (16 atoms, 256 k-points) on 16 vCPUs (AMD EPYC), summing to 16 min.", "Our DFT code, PBEsol+U single point, 5 runs (8 atoms, spin-polarised): from 7 s (75 k-points) to 14 s (7×7×7 k-mesh) on 4 vCPUs (AMD EPYC), summing to 42 s.", "Our DFT code, PBEsol+U search for the lowest filling of the orbitals, 2 runs (8 atoms, 3×3×3 k-mesh, spin-polarised, light settings): 4 to 12 s each on 4 vCPUs.", "Our DFT code, PBEsol+U relaxation (8 atoms, 75 k-points, spin-polarised, 7 steps): 14 s on 4 vCPUs (AMD EPYC).", "Our DFT code, PBEsol+U single point with band energies, 2 runs (8 atoms, 7×7×7 k-mesh, spin-polarised): 17 s (bands at 30 k-points) and 18 s (bands at 57 k-points) on 4 vCPUs (AMD EPYC).", "Our DFT code, PBEsol+U DFPT permittivity and Born charges with their ground state (8 atoms, 75 k-points, further k-points of its own for the field's response, spin-polarised): 41 s on 4 vCPUs (AMD EPYC).", "phonopy, phonon spectrum and thermal properties from given force constants (8 atoms): 2 s on 4 vCPUs (Intel Xeon).", "phonopy, phonon density of states from given force constants (8 atoms): 2 s on 4 vCPUs (Intel Xeon).", "Together these used 4.4 vCPU-hours."]}}